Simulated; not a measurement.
{"formula": "TaVCo", "space_group": "Imma", "property": "magnetocrystalline anisotropy and orbital moments", "method": {"name": "r²SCAN with spin–orbit coupling, in the projected form, by second variation, summed by tetrahedra, without the spins' canting", "program": "dft", "known_error": "On 20 ferromagnetic metals in our tests, given their measured structures and orders, it had the measured easy direction for 16 and the anisotropy constant within a factor of two for 10, but another order can reverse its sign. r²SCAN has no unique form for spins that can tilt. On 60 random magnets with small cells, in the DFT code but with smearing, older PAW data and coarser k-meshes, the spin–orbit part in its multicollinear form, which we trust less, differed from the projected form's by a median of 21%, and had the other sign for 6."}, "notes": ["With so heavy an element, second variation can be a third off a self-consistent result.", "The anisotropy is for 0 K, and includes the dipolar energy. We haven't tested the orbital moments against measurements.", "The remaining notes are on the crystal's structure and ground state.", "r²SCAN puts the magnetic metals Cr, Fe and Co too low in energy beside many of their compounds, so one that has been made can seem unstable, most of all where that element is among its competing phases.", "r²SCAN can give a metal moments that are too large, or that the real one lacks, and can choose the wrong order."], "caution": "The crystal's structure or ground state is in some doubt; see the notes after the results.", "values": {"anisotropy_constant_MJ_per_m3": 2.52, "anisotropy_energy_meV_per_magnetic_atom": 0.65, "easy_axis": "b", "hard_axis": "a", "direction_is_clear_of_the_k_point_error": true, "orbital_moments_μB": {"spins along b": {"Co": 0.069}, "spins along c": {"Co": 0.064}}}, "structure": {"cell": {"a": 4.794, "b": 4.978, "c": 6.864}, "sites": [["Ta", "4e", 0, 0.25, 0.6227], ["V", "4c", 0.25, 0.25, 0.25], ["Co", "4a", 0, 0, 0]], "relaxed_in": "r²SCAN", "starting_structure": "a calculated one from the Alexandria database"}, "ground_state": {"method": "r²SCAN", "program": "dft", "energy_above_hull_meV_per_atom": 27, "magnetic_order": "antiferromagnetic", "kind_of_order_is_decided_in_this_method": false}, "notes_on_the_results": {"notes": ["In the calculated order, spins are opposed in all of the Co–Co pairs at 2.49 Å. The real crystal's pattern can be another.", "Spin–orbit coupling is added to the collinear state by second variation. In r²SCAN the spin moments within atomic spheres are Co ±0.79 μB.", "The easiest direction is b. Spins along c cost 0.65 meV per magnetic atom more, and along a, the hardest, 0.75. The barrier between the first two is K = 2.52 MJ/m³, to within about 0.18 from the k-points and how they are summed.", "In meV per magnetic atom, the energy along c less that along b is made of +0.56 from spin–orbit coupling in second variation with smearing, +0.09 from removing the smearing and +0.00 from the dipolar fields between the atoms (without a sample's shape). Half the change in each element's spin–orbit energy is Ta +0.46, V −0.01, Co +0.07. That splits what two elements cause together equally between them, and would add up to the first part if second order were exact.", "Orbital moments are means over a site's atoms, projected on orthogonalised (Löwdin) atomic orbitals, in second variation, and positive where parallel to the atom's spin.", "The dipolar part is summed over the spin density of the run without spin–orbit coupling. It leaves out each atom's field on itself, taking an atom to be all the points that lie nearest to it.", "In its projected form, r²SCAN sees the spin density only along the direction that is being tested, so a tilt of the spins away from that direction has no exchange field. Symmetry lets the spins cant when they lie along some of these directions. The projected form leaves out the energy of that canting, which can exceed the whole anisotropy, and reverse its sign.", "The finest k-mesh has 13,824 points. The directions' energies are summed on it by tetrahedra, which have no smearing but converge more slowly with the k-mesh. The density, the spin and orbital moments and the elements' shares have a Gaussian smearing of 0.1 eV. The PAW data and the cutoff, of 561 eV, are the defaults of the DFT code.", "The remaining notes are on the crystal's structure and ground state.", "Another structure of this formula, one from OQMD in space group Amm2, lies 10 meV per atom below the crystal.", "The magnetic order is undecided, since the lowest states are too close to rank with confidence."]}, "run_times": {"this_property": ["r²SCAN single point (6 atoms, 8×8×8 k-mesh, spin-polarised): 30 s on 4 vCPUs (Intel Xeon).", "NumPy and SciPy, dipolar sum over the spin density: 2 s on 4 vCPUs (Intel Xeon).", "r²SCAN single point with force-theorem magnetic anisotropy, continued from the converged state, 2 runs (6 atoms, 8×8×8 k-mesh, spin-polarised): 5.4 min (16×16×16 k-mesh for the non-self-consistent bands) and 14 min (24×24×24 k-mesh for the non-self-consistent bands) on 4 vCPUs (Intel Xeon).", "Together these used 78 vCPU-minutes."]}}